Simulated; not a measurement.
{"material": "amorphous SiO₂/largely crystalline HfO₂ with an oxide layer of Sn", "family": "dipole layers between amorphous silica and largely crystalline hafnia", "design": {"dopant": "Sn", "codopant": null, "share": 50}, "added_cations_1e14_per_cm2": {"Sn": 7.26}, "method": "Learned potentials made this structure. NEP89 quenched the two films, and PET-MAD relaxed them, and then, with every mass set to 25 u, melted the middle of the stack at 5000 K, held it at 3200 K for 4.5 ps, cooled it to 1400 K in 9 ps and then to 100 K, and relaxed it. r²SCAN at 500 eV (PAW, Γ point, dipole correction) then relaxed it for up to 12 steps, towards 0.12 eV/Å. Atoms tagged 0 stayed where the potentials put them, and those tagged 2 moved as one body. The undoped stacks' and crystalline oxides' values were calculated beforehand in the DFT code, with the same PAW files. A threshold shift is the vacuum step of a blank, which is the same stack with a layer of HfO₂, less this stack's.", "check_against_measurements": "This method missed its check: for six elements, differences between mean shifts were 0.32 V off, where 0.25 was allowed and predicting no change gives 0.44. That supports a large change's direction, and not its size. The other quantities are unchecked. No measured shift was compared for Sn.", "limits": "There is no silicon channel, gate metal or fixed charge, and the layer was put at the interface by hand. The potentials have no explicit long-range electrostatics. PET-MAD's energies favour large dipoles more than r²SCAN's do, so it probably exaggerates differences between layers. The slab's free faces can set its gap. The melt's height is fixed by an assumed volume for each oxide, which the added thickness mostly repeats.", "note": "This is one small glass. Its step scatters from glass to glass by 0.6 to 1.2 V, depending on the layer, so only the mean of many is a prediction. A state's shares are as the DFT code divides it among the atoms, and another division would give other shares.", "zero_of_the_shifts": "The blank only adds HfO₂ to HfO₂, which should shift nothing, yet its vacuum step lies 0.26 ± 0.05 V from that of the stack with no layer, for an unknown cause. So the zero of these shifts is unsure by about that much, and those from the blank were mostly more negative than the measured ones. This layer's mean shift is negative from the blank and positive from the stack with no layer, so the calculation doesn't show which way it moves a threshold.", "threshold_shift_of_all_cells_V": {"mean": -0.005, "standard_error": 0.066, "cells": 121, "mean_from_the_stack_with_no_layer": 0.246}, "r2SCAN": {"vacuum_step_hafnia_less_silica_eV": -1.738, "slab_gap_eV": 3.015, "highest_filled_state_shares": {"Si": 0.0, "O": 0.95, "Hf": 0.05, "Sn": 0.0}, "lowest_empty_state_shares": {"Si": 0.04, "O": 0.59, "Hf": 0.04, "Sn": 0.33}, "threshold_shift_V": 0.334, "largest_force_left_eV_per_angstrom": 0.106, "dopants": {"Sn": {"effective_coordination_number": 4.62, "oxygen_bond_angstrom": 1.995, "share_of_its_oxygens_on_Si": 0.33, "share_of_its_oxygens_on_Hf": 0.61}}, "Si_O_Si_bridges": 41, "oxygens_on_one_Si": 14, "O_O_bonds": 0}, "structure_from_the_learned_potentials": {"cell_angstrom": [10.5, 10.5, 29.0], "elements": "Si O Si O O Si Si O Si O O O O Si O Si O O O O Si O Si O O Si Si Si O O O O Si O O Si O O O Si O O O Si O Si O O O O O O O Si Si O O O O O O O Si Si Si O Si O O Si O O O Hf O O O Hf Hf O Hf O O O O O O O O O O Hf O O O Hf O O O Hf O O O O O Hf O O O Hf O Hf O Hf Hf O Hf O O O O O Hf Hf O Hf Hf O O O Hf O Hf Hf O O Hf O O O Hf O Hf Hf O O Sn O O Sn Sn O Sn O O Sn Sn Sn O O O O O Sn O O O O", "tags": "000011000110111111111010000111101010110101001101010011001110000000001100122111212212122122211111112122112221221221221211122211112212211221222111111111111111111111111111", "positions_angstrom": [[4.75, 7.036, 8.484], [2.42, 5.132, 5.739], [0.911, 1.338, 6.004], [9.968, 1.146, 5.234], [5.666, 1.944, 15.58], [7.408, 5.732, 9.144], [4.015, 5.354, 6.116], [6.361, 6.863, 8.694], [9.177, 10.267, 5.668], [10.191, 8.24, 9.527], [4.185, 6.323, 12.442], [8.077, 5.046, 7.837], [0.132, 4.807, 12.625], [3.438, 0.948, 10.153], [6.298, 3.428, 12.438], [8.984, 7.9, 10.509], [2.766, 5.047, 10.438], [9.524, 7.826, 12.055], [4.298, 0.847, 8.819], [2.08, 8.823, 9.272], [1.635, 4.736, 9.257], [4.184, 5.686, 7.725], [2.152, 9.099, 10.881], [8.884, 2.545, 7.949], [4.571, 6.675, 5.328], [6.017, 2.934, 6.091], [1.333, 4.062, 6.332], [4.67, 3.273, 15.556], [2.176, 7.598, 11.518], [7.562, 5.557, 12.721], [3.487, 10.043, 11.03], [9.097, 10.41, 7.308], [10.286, 3.666, 11.499], [2.568, 8.235, 5.347], [0.918, 10.005, 11.481], [8.727, 3.839, 6.976], [8.729, 0.253, 12.41], [6.658, 1.021, 9.897], [7.56, 3.459, 5.887], [7.291, 4.351, 11.649], [10.188, 4.301, 6.339], [3.096, 9.086, 13.902], [1.618, 2.688, 5.498], [0.97, 7.788, 8.7], [1.258, 6.228, 8.786], [0.566, 0.952, 10.792], [4.386, 8.223, 7.424], [0.339, 2.169, 11.854], [6.209, 0.022, 7.343], [9.813, 0.841, 9.766], [0.701, 8.116, 7.165], [10.209, 9.089, 5.147], [0.412, 4.042, 10.05], [3.307, 6.45, 11.099], [6.171, 10.5, 5.713], [0.667, 1.459, 7.603], [8.56, 6.388, 10.075], [3.973, 2.171, 11.052], [4.152, 7.209, 9.944], [5.818, 1.536, 5.252], [7.659, 10.104, 5.137], [1.819, 3.884, 7.854], [4.148, 8.184, 5.802], [5.887, 1.155, 8.453], [1.2, 8.951, 5.861], [4.926, 4.071, 5.699], [9.696, 1.158, 8.193], [5.078, 9.391, 5.212], [6.67, 4.723, 10.188], [6.349, 0.689, 14.828], [1.77, 10.483, 5.873], [5.759, 2.565, 7.662], [6.779, 5.365, 17.85], [4.313, 2.465, 23.438], [0.313, 9.469, 21.85], [6.88, 4.214, 20.245], [3.802, 2.038, 19.151], [5.533, 9.312, 19.74], [6.979, 7.715, 22.336], [7.268, 7.618, 16.771], [4.316, 5.964, 23.437], [3.17, 0.716, 23.86], [1.367, 0.704, 20.146], [5.612, 7.714, 23.808], [2.113, 5.914, 18.367], [0.315, 5.967, 21.85], [5.563, 9.468, 21.852], [5.577, 9.836, 15.222], [0.36, 4.215, 23.805], [8.089, 2.465, 22.047], [8.091, 5.966, 22.045], [5.912, 5.925, 19.588], [6.685, 7.721, 20.241], [6.008, 0.875, 13.186], [5.647, 4.5, 15.253], [5.394, 8.467, 16.613], [6.518, 0.684, 20.157], [4.44, 4.504, 19.559], [8.419, 4.216, 23.858], [0.217, 6.086, 19.587], [5.56, 2.467, 21.851], [3.171, 7.716, 23.859], [9.264, 2.118, 18.028], [9.548, 4.356, 19.297], [0.31, 2.464, 21.847], [9.565, 2.464, 23.434], [3.169, 4.216, 23.863], [4.785, 7.452, 18.586], [5.611, 4.214, 23.807], [9.568, 9.465, 23.438], [9.288, 0.635, 20.04], [9.564, 5.964, 23.435], [0.363, 0.717, 23.807], [1.994, 9.762, 15.388], [1.728, 4.216, 22.334], [2.841, 9.466, 22.048], [5.545, 2.665, 19.768], [5.564, 5.965, 21.85], [8.44, 4.39, 16.036], [9.067, 9.535, 18.011], [1.429, 4.131, 20.195], [8.422, 0.718, 23.862], [4.315, 9.466, 23.437], [6.978, 0.716, 22.337], [6.288, 9.846, 17.967], [10.417, 9.369, 19.735], [7.948, 0.643, 18.52], [6.758, 2.411, 18.198], [2.838, 2.466, 22.049], [2.842, 5.965, 22.048], [7.048, 5.776, 15.711], [5.611, 0.717, 23.809], [1.728, 0.715, 22.333], [9.257, 8.009, 16.662], [0.913, 0.705, 14.425], [8.09, 9.466, 22.054], [1.73, 7.716, 22.334], [9.563, 7.645, 20.079], [8.421, 7.713, 23.862], [0.362, 7.717, 23.806], [6.977, 4.216, 22.334], [10.207, 6.734, 17.704], [0.059, 2.446, 19.687], [2.782, 3.987, 18.508], [1.414, 2.453, 18.198], [1.883, 1.286, 9.903], [9.352, 6.223, 13.132], [1.259, 9.409, 18.059], [7.935, 0.534, 15.2], [4.678, 8.023, 13.408], [2.506, 0.668, 18.423], [8.687, 3.572, 11.363], [9.608, 0.105, 14.134], [10.38, 9.043, 15.3], [7.848, 8.975, 10.245], [7.049, 10.274, 11.466], [4.75, 2.406, 12.755], [8.195, 3.852, 17.882], [5.497, 7.186, 15.01], [6.084, 8.771, 12.312], [3.65, 9.643, 19.22], [8.792, 6.805, 14.906], [3.287, 8.29, 16.542], [2.704, 7.88, 18.422], [2.928, 0.547, 16.51], [3.76, 3.605, 16.826], [1.602, 7.766, 20.149], [3.699, 2.98, 14.251]]}, "structure_after_r2SCAN": {"cell_angstrom": [10.5, 10.5, 29.0], "elements": "Si O Si O O Si Si O Si O O O O Si O Si O O O O Si O Si O O Si Si Si O O O O Si O O Si O O O Si O O O Si O Si O O O O O O O Si Si O O O O O O O Si Si Si O Si O O Si O O O Hf O O O Hf Hf O Hf O O O O O O O O O O Hf O O O Hf O O O Hf O O O O O Hf O O O Hf O Hf O Hf Hf O Hf O O O O O Hf Hf O Hf Hf O O O Hf O Hf Hf O O Hf O O O Hf O Hf Hf O O Sn O O Sn Sn O Sn O O Sn Sn Sn O O O O O Sn O O O O", "tags": "000011000110111111111010000111101010110101001101010011001110000000001100122111212212122122211111112122112221221221221211122211112212211221222111111111111111111111111111", "positions_angstrom": [[4.75, 7.036, 8.484], [2.42, 5.132, 5.739], [0.911, 1.338, 6.004], [9.968, 1.146, 5.234], [5.665, 1.667, 15.522], [7.393, 5.715, 9.136], [4.015, 5.354, 6.116], [6.361, 6.863, 8.694], [9.177, 10.267, 5.668], [10.2, 8.223, 9.546], [4.161, 6.223, 12.389], [8.077, 5.046, 7.837], [0.112, 4.75, 12.552], [3.418, 0.905, 10.112], [6.269, 3.302, 12.371], [8.96, 7.886, 10.475], [2.722, 5.002, 10.413], [9.436, 7.816, 12.052], [4.298, 0.814, 8.794], [2.085, 8.812, 9.267], [1.593, 4.722, 9.242], [4.184, 5.686, 7.725], [2.155, 9.062, 10.881], [8.884, 2.545, 7.949], [4.571, 6.675, 5.328], [6.017, 2.934, 6.091], [1.333, 4.062, 6.332], [4.639, 2.97, 15.471], [2.147, 7.546, 11.482], [7.506, 5.438, 12.687], [3.485, 10.018, 11.023], [9.097, 10.41, 7.308], [10.26, 3.595, 11.445], [2.568, 8.235, 5.347], [0.91, 9.957, 11.477], [8.727, 3.839, 6.976], [8.733, 0.14, 12.372], [6.639, 1.012, 9.904], [7.56, 3.459, 5.887], [7.251, 4.243, 11.592], [10.188, 4.301, 6.339], [3.089, 8.913, 13.801], [1.618, 2.688, 5.498], [0.97, 7.788, 8.7], [1.222, 6.219, 8.782], [0.555, 0.896, 10.777], [4.386, 8.223, 7.424], [0.338, 2.121, 11.827], [6.209, 0.022, 7.343], [9.794, 0.812, 9.761], [0.701, 8.116, 7.165], [10.209, 9.089, 5.147], [0.362, 3.998, 9.996], [3.273, 6.395, 11.066], [6.171, 10.5, 5.713], [0.667, 1.459, 7.603], [8.545, 6.36, 10.084], [3.919, 2.157, 10.995], [4.125, 7.179, 9.934], [5.818, 1.536, 5.252], [7.659, 10.104, 5.137], [1.819, 3.884, 7.854], [4.148, 8.184, 5.802], [5.887, 1.155, 8.453], [1.2, 8.951, 5.861], [4.926, 4.071, 5.699], [9.696, 1.158, 8.193], [5.078, 9.391, 5.212], [6.651, 4.678, 10.146], [6.347, 0.435, 14.743], [1.77, 10.483, 5.873], [5.759, 2.565, 7.662], [6.787, 5.008, 17.692], [4.293, 2.122, 23.284], [0.293, 9.126, 21.696], [6.872, 3.877, 20.099], [3.785, 1.717, 19.056], [5.532, 8.975, 19.597], [6.959, 7.372, 22.182], [7.241, 7.275, 16.676], [4.296, 5.621, 23.283], [3.15, 0.373, 23.706], [1.354, 0.345, 19.991], [5.592, 7.371, 23.654], [2.097, 5.585, 18.236], [0.295, 5.624, 21.696], [5.544, 9.125, 21.698], [5.581, 9.553, 15.063], [0.34, 3.872, 23.651], [8.069, 2.122, 21.893], [8.072, 5.623, 21.891], [5.919, 5.581, 19.428], [6.672, 7.379, 20.085], [6.035, 0.715, 13.106], [5.562, 4.228, 15.131], [5.398, 8.172, 16.48], [6.512, 0.343, 20.004], [4.444, 4.17, 19.419], [8.4, 3.873, 23.704], [0.2, 5.745, 19.416], [5.541, 2.124, 21.697], [3.152, 7.374, 23.705], [9.267, 1.777, 17.846], [9.533, 4.015, 19.1], [0.29, 2.122, 21.693], [9.545, 2.122, 23.281], [3.149, 3.873, 23.709], [4.773, 7.112, 18.442], [5.591, 3.872, 23.654], [9.548, 9.122, 23.284], [9.282, 0.315, 19.889], [9.544, 5.622, 23.281], [0.343, 0.374, 23.653], [1.988, 9.48, 15.322], [1.708, 3.873, 22.18], [2.822, 9.124, 21.894], [5.553, 2.331, 19.623], [5.544, 5.622, 21.696], [8.375, 4.032, 15.806], [9.073, 9.204, 17.877], [1.392, 3.798, 20.048], [8.402, 0.375, 23.708], [4.295, 9.123, 23.283], [6.958, 0.373, 22.183], [6.285, 9.525, 17.82], [10.422, 9.037, 19.578], [7.947, 0.31, 18.369], [6.765, 2.08, 18.051], [2.819, 2.124, 21.895], [2.822, 5.622, 21.894], [7.017, 5.469, 15.532], [5.592, 0.374, 23.655], [1.708, 0.372, 22.179], [9.234, 7.675, 16.54], [0.863, 0.468, 14.468], [8.07, 9.123, 21.9], [1.71, 7.373, 22.18], [9.566, 7.314, 19.916], [8.401, 7.37, 23.708], [0.342, 7.374, 23.652], [6.957, 3.873, 22.18], [10.183, 6.367, 17.536], [0.035, 2.111, 19.526], [2.77, 3.658, 18.409], [1.409, 2.108, 18.064], [1.859, 1.212, 9.867], [9.307, 6.133, 13.002], [1.265, 9.073, 17.869], [7.924, 0.244, 15.141], [4.715, 7.908, 13.323], [2.521, 0.344, 18.301], [8.66, 3.49, 11.317], [9.6, -0.184, 14.072], [10.361, 8.71, 15.163], [7.838, 8.954, 10.149], [7.044, 10.202, 11.41], [4.76, 2.229, 12.678], [8.199, 3.503, 17.659], [5.527, 6.938, 14.855], [6.094, 8.643, 12.191], [3.649, 9.302, 19.079], [8.772, 6.525, 14.815], [3.295, 7.964, 16.395], [2.704, 7.541, 18.264], [2.995, 0.23, 16.406], [3.737, 3.281, 16.741], [1.589, 7.448, 19.981], [3.662, 2.641, 14.184]]}, "run_times": ["melt and quench of 2 cells with the learned potential PET-MAD, 64 runs (168 atoms): 2,210 to 6,397 s each on 4 vCPUs (AMD EPYC, Intel Xeon).", "r²SCAN relaxation, 126 runs (168 atoms): 108 to 1,826 s each on 16 vCPUs (AMD EPYC, Intel Xeon).", "HSE06 single point, 4 runs (168 atoms): 455 to 894 s each on 16 vCPUs (AMD EPYC, Intel Xeon)."]}